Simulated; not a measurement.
{"formula": "Mg4Au2Ga5", "space_group": "P2/m", "property": "electric field gradients and quadrupole couplings", "method": {"name": "r²SCAN", "program": "dft", "known_error": "These runs use's own PAW data, which differ from the ground state's."}, "notes": ["The gradients are for atoms at rest. Vzz is the tensor's principal value of largest size. A coupling is the size of eQVzz/h, for the isotope's tabulated quadrupole moment Q (Stone, IAEA, INDC(NDS)-0833, 2021). A site's number counts its element's sites in the structure's order.", "Spin–orbit coupling is left out, which can move the gradients at and beside Au. In our tests it moved some heavy elements' by next to nothing, and Bi's in Bi₂Se₃ by over half."], "caution": "Some of these results are doubtful; see the notes after them.", "values": {"sites": {"Mg1": {"Vzz_1e21_V_per_m2": 0.7, "asymmetry": 0.87, "isotope": "25Mg", "quadrupole_coupling_size_MHz": 3.35, "highest_NQR_line_MHz": 0.903}, "Mg2": {"Vzz_1e21_V_per_m2": -0.84, "asymmetry": 0.62, "isotope": "25Mg", "quadrupole_coupling_size_MHz": 4.03, "highest_NQR_line_MHz": 1.14}, "Au": {"Vzz_1e21_V_per_m2": 22.8, "asymmetry": 0.19, "Vzz_axis": "along b", "isotope": "197Au", "quadrupole_coupling_size_MHz": 301, "highest_NQR_line_MHz": 152}, "Ga1": {"Vzz_1e21_V_per_m2": 4.7, "asymmetry": 0.9, "isotope": "69Ga", "quadrupole_coupling_size_MHz": 19.4, "highest_NQR_line_MHz": 10.9}, "Ga2": {"Vzz_1e21_V_per_m2": -6.46, "asymmetry": 0.79, "isotope": "69Ga", "quadrupole_coupling_size_MHz": 26.7, "highest_NQR_line_MHz": 14.7}, "Ga3": {"Vzz_1e21_V_per_m2": -6.23, "asymmetry": 0.87, "isotope": "69Ga", "quadrupole_coupling_size_MHz": 25.8, "highest_NQR_line_MHz": 14.4}}}, "structure": {"cell": {"a": 6.878, "b": 3.218, "c": 9.12, "beta": 94.54}, "sites": [["Mg", "2m", 0.2372, 0, 0.5526], ["Mg", "2m", 0.3264, 0, 0.1115], ["Au", "2n", 0.4294, 0.5, 0.3514], ["Ga", "1b", 0, 0.5, 0], ["Ga", "2n", 0.0479, 0.5, 0.2992], ["Ga", "2n", 0.3095, 0.5, 0.8422]], "relaxed_in": "r²SCAN", "starting_structure": "a calculated one from the Alexandria database"}, "ground_state": {"method": "r²SCAN", "program": "dft", "energy_above_hull_meV_per_atom": 54, "magnetic_order": "none"}, "notes_on_the_results": {"notes": ["By Löwdin's projections in the DFT code, Au's d orbitals hold 9.74 electrons, and dxy + dx²−y² − (dxz + dyz)/2 − dz² is −0.06, with z along the axis of Vzz. These counts move charge from anions to cations, so they compare only between sites with like neighbours, and to about 0.03 electron. A positive imbalance makes Vzz more positive, but uneven p orbitals, which aren't counted, often outweigh it.", "The gradient at Au is less sure than the known error says. Those of linear gold(I) were 11 to 38% too small, and those of square-planar gold(III) up to 1.9 mm/s off, most of all where the measured one is near zero.", "At Mg1, Mg2, Ga1, Ga2 and Ga3, a coarser mesh of k-points may change the gradient by up to a quarter, or by 0.04 × 10²¹ V/m² where it is small.", "Where the asymmetry is near 1, Vzz's sign and axis say little."]}, "run_times": {"this_property": ["r²SCAN single point with electric field gradients (11 atoms, 980 k-points): 1.9 min on 4 vCPUs (Intel Xeon).", "r²SCAN single point with electric field gradients on a coarser k-mesh as a check (11 atoms, 440 k-points): 76 s on 4 vCPUs (Intel Xeon).", "r²SCAN single point (11 atoms, 440 k-points): 18 s on 16 vCPUs (AMD EPYC).", "Together these used 17 vCPU-minutes."]}}